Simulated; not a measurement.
{"formula": "BaMnV2O8", "space_group": "C2/m", "property": "Bader charges", "method": {"name": "r²SCAN+U (U = 1.7 eV on Mn and 1 eV on V), with Bader's analysis of the density", "program": "our DFT code", "known_error": "In our tests on over 100 crystals, our DFT code's and VASP's mean charges of an element differed by 0.01 e in the median, and by about 0.3 e at most, in perchlorates, where our DFT code's match a calculation with all the electrons."}, "notes": ["Sites are numbered by element in the order of the structure's list, and are given only where an element's atoms differ by 0.05 e or more.", "A Bader charge is not an oxidation state: in a salt it's usually smaller, and in an alloy it also counts how the atoms share the space.", "Our own script averages the atoms' charges, and gives any maximum of the density on a bond between two like atoms of a non-metal or metalloid to those atoms.", "The remaining notes are on the crystal's structure and ground state.", "In our tests on oxides, the gap in r²SCAN with a U missed measured ones by 0.5 eV on average, and was about as often too wide as too narrow.", "r²SCAN+U can choose the wrong magnetic order, or give one to a crystal that really has none."], "caution": "The crystal's structure or ground state is in some doubt; see the notes after the results.", "values": {"mean_charges_e": {"Ba": 1.7, "Mn": 2.1, "V": 2.28, "O": -1.05}, "charges_of_unlike_sites_e": {"O1": -0.98, "O2": -1.03, "O3": -1.09}, "mean_basin_volumes_Å3": {"Ba": 25.2, "Mn": 6.5, "V": 7.6, "O": 15.7}}, "structure": {"cell": {"a": 8.49, "b": 5.486, "c": 7.532, "beta": 94.38}, "sites": [["Ba", "2a", 0, 0, 0], ["Mn", "2c", 0, 0, 0.5], ["V", "4i", 0.3724, 0, 0.6981], ["O", "4i", 0.2191, 0, 0.5411], ["O", "4i", 0.3159, 0, 0.9039], ["O", "8j", 0.0125, 0.2382, 0.3203]], "relaxed_in": "r²SCAN+U (U = 1.7 eV on Mn and 1 eV on V)", "starting_structure": "a calculated one, made by putting other elements into a structure from the Materials Project or the Crystallography Open Database and relaxing it with the learned potential PET-OMat"}, "ground_state": {"method": "r²SCAN+U", "program": "our DFT code", "energy_above_hull_meV_per_atom": 0, "magnetic_order": "ferromagnetic", "kind_of_order_is_decided_in_this_method": false}, "notes_on_the_results": {"notes": ["The remaining notes are on the crystal's structure and ground state.", "The magnetic order is undecided, since the lowest states are too close to rank with confidence.", "The gap depends on the order: in r²SCAN+U and on the same k-points, another state, with opposed spins and no net moment, has a gap that is 0.08 eV wider."]}, "run_times": {"this_property": ["Our DFT code, r²SCAN+U single point with Bader charges (12 atoms, 256 k-points, spin-polarised): 24 s on 16 vCPUs (AMD EPYC)."]}}